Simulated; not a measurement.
{"formula": "CsRbTl2Cl4", "space_group": "P2/m", "property": "orbital make-up of the electronic states", "method": {"name": "r²SCAN+rVV10, with Löwdin's projections of the states", "program": "our DFT code", "known_error": "In our tests on 61 crystals, our DFT code and VASP agreed within 0.05 eV on a centre and 1 point on a share nine times in ten, but another choice of orbitals often changes a share by 10 to 60% of itself, and typically moves a centre by 0.1 eV, or by 0.3 for an early metal's d and 0.7 for a metal's p."}, "notes": ["Our DFT code projects the states on free atoms' orbitals, made orthogonal by Löwdin's method, and our own script averages over energy, so counts and shares are approximate.", "A shell's centre is the mean energy of the middle 80% of its filled states, over all its element's atoms, and its marks are the means around their 10% and 90% points. Its count includes its share of the bonds, so a formally empty shell has one too.", "Energies are from the valence-band top, and states are counted down to −17 eV. A shell may have gaps between its marks, so its centre is a mean and needn't be a level. Weight in a distant band can pull a mark far out, and the centre too.", "The shares of the highest filled and the lowest empty state are means over any states that are degenerate with them. Those within 0.3 eV can differ, since a flatter band nearby can outweigh that state.", "The rest of the states lies in shells that aren't named, such as most elements' outer s, or in no orbital, as between the atoms. Most metals' empty p shells aren't projected on, so their neighbours' counts and shares take in part of that weight.", "The empty d shell of Cs isn't projected on, so the other atoms' shares take in part of that weight.", "These states are calculated without spin–orbit coupling, which would split Cs 5p, Rb 4p and Tl 6p.", "The remaining notes are on the crystal's structure and ground state.", "Without spin–orbit coupling, the gap in r²SCAN+rVV10 of a halide of Tl or Pb is typically about 10% too narrow.", "With spin–orbit coupling a gap in r²SCAN+rVV10 is usually too narrow, so it needn't be nearer the real one than the gap without."], "structure": {"cell": {"a": 7.98, "b": 4.64, "c": 8.059, "beta": 109.58}, "sites": [["Cs", "1a", 0, 0, 0], ["Rb", "1f", 0, 0.5, 0.5], ["Tl", "1e", 0.5, 0.5, 0], ["Tl", "1g", 0.5, 0, 0.5], ["Cl", "2m", 0.2604, 0, 0.7464], ["Cl", "2n", 0.2664, 0.5, 0.2627]], "relaxed_in": "r²SCAN+rVV10", "starting_structure": "a calculated one from the Alexandria database"}, "values": {"filled_shells": {"Cs 5p": {"electrons_per_atom": 6.0, "centre_eV": -6.81, "lower_mark_eV": -6.9, "upper_mark_eV": -6.4}, "Rb 4p": {"electrons_per_atom": 6.0, "centre_eV": -9.45, "lower_mark_eV": -9.5, "upper_mark_eV": -9.4}, "Tl 6s": {"electrons_per_atom": 1.9, "centre_eV": -3.13, "lower_mark_eV": -4.2, "upper_mark_eV": -0.2}, "Tl 6p": {"electrons_per_atom": 0.7, "centre_eV": null, "lower_mark_eV": null, "upper_mark_eV": -1.6}, "Cl 3p": {"electrons_per_atom": 5.6, "centre_eV": -1.56, "lower_mark_eV": -2.6, "upper_mark_eV": -0.7}}, "shares_within_0.3_eV_of_the_valence_band_top_percent": {"Cl 3p": 65, "Tl 6s": 32, "the rest": 3}, "shares_within_0.3_eV_of_the_conduction_band_bottom_percent": {"Tl 6p": 65, "Cl 3p": 2, "the rest": 33}, "shares_of_the_highest_filled_state_percent": {"Cl 3p": 66, "Tl 6s": 31, "the rest": 3}, "shares_of_the_lowest_empty_state_percent": {"Tl 6p": 63, "Cl 3p": 1, "the rest": 37}}, "ground_state": {"method": "r²SCAN+rVV10", "program": "our DFT code", "energy_above_hull_meV_per_atom": 40, "magnetic_order": "none"}, "notes_on_the_results": {"notes": ["Part of Tl 6p lies far down, among the s bands, which pull its lower mark down to −13.8 eV, and can pull its centre too, which comes out at −4.03 eV, so neither is given as a value.", "The highest energy at which Cs 5p holds most of the states is −6.66 eV, and the next band begins 2.45 eV above that. The highest energy at which Rb 4p holds most of the states is −9.36 eV, and the next band begins 2.35 eV above that."]}, "run_times": {"this_property": ["Our DFT code, r²SCAN+rVV10 single point with density of states (8 atoms, 96 k-points, 768-point k-mesh for the density of states): 41 s on 16 vCPUs (Intel Xeon)."]}}